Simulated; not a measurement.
{"formula": "FrYCuS3", "space_group": "Cmcm", "property": "electric field gradients and quadrupole couplings", "method": {"name": "r²SCAN+rVV10", "program": "dft", "known_error": "In our tests on 74 crystals, none a known magnet or with a U, 83 quadrupole couplings lay typically 10% from the measured ones, but small ones can be far off, and in four salts with nearly degenerate d orbitals Fe's Mössbauer splittings were mostly 1.6 to 3 times too large."}, "notes": ["The gradients are for atoms at rest. Vzz is the tensor's principal value of largest size. A coupling is the size of eQVzz/h, for the isotope's tabulated quadrupole moment Q (Stone, IAEA, INDC(NDS)-0833, 2021). A site's number counts its element's sites in the structure's order.", "We haven't compared a gradient at Fr with measurement, so the known error doesn't cover it.", "The gradients are those of the magnetic state, whose order, uneven filling of the orbitals or slight distortion can give a site a gradient or an asymmetry that the structure's symmetry forbids. Where it makes a site's atoms differ, the largest is given. An NQR line leaves out the hyperfine field of that order, which would split it.", "The values leave out spin–orbit coupling.", "The remaining notes are on the crystal's structure and ground state.", "Nearly all the compounds of Fr from which the hull is built are copies of like elements' compounds, so a missing competing phase is likelier than usual.", "r²SCAN+rVV10 can give a metal moments that are too large, or that the real one lacks, and can choose the wrong order."], "caution": "Some of these results are doubtful; see the notes after them.", "values": {"sites": {"Fr": {"Vzz_1e21_V_per_m2": 18.8, "asymmetry": 0.23}, "Y": {"Vzz_1e21_V_per_m2": 3.53, "asymmetry": 0.23}, "Cu": {"Vzz_1e21_V_per_m2": -6.3, "asymmetry": 0.03, "Vzz_axis": "along b", "isotope": "63Cu", "quadrupole_coupling_size_MHz": 33.5, "highest_NQR_line_MHz": 16.8}, "S1": {"Vzz_1e21_V_per_m2": -7.43, "asymmetry": 0.43, "isotope": "33S", "quadrupole_coupling_size_MHz": 12.5, "highest_NQR_line_MHz": 6.42}, "S2": {"Vzz_1e21_V_per_m2": 7.52, "asymmetry": 0.08, "isotope": "33S", "quadrupole_coupling_size_MHz": 12.6, "highest_NQR_line_MHz": 6.31}}}, "structure": {"cell": {"a": 4.014, "b": 15.053, "c": 10.623}, "sites": [["Fr", "4c", 0, 0.2661, 0.25], ["Y", "4a", 0, 0, 0], ["Cu", "4c", 0, 0.5487, 0.25], ["S", "4c", 0, 0.9669, 0.25], ["S", "8f", 0, 0.3841, 0.5579]], "relaxed_in": "r²SCAN+rVV10", "starting_structure": "a guess, made by putting other elements into another crystal's structure, with its cell estimated from like compounds, by learned potentials and a fit to DFT's volumes"}, "ground_state": {"method": "r²SCAN+rVV10", "program": "dft", "energy_above_hull_meV_per_atom": 27, "magnetic_order": "antiferromagnetic", "kind_of_order_is_decided_in_this_method": false}, "notes_on_the_results": {"notes": ["By Löwdin's projections, Cu's d orbitals hold 9.56 electrons, and dxy + dx²−y² − (dxz + dyz)/2 − dz² is −0.26, with z along the axis of Vzz. These counts move charge from anions to cations, so they compare only between sites with like neighbours, and to about 0.03 electron. A positive imbalance makes Vzz more positive, but uneven p orbitals, which aren't counted, often outweigh it.", "At Fr, Y, S1 and S2, a coarser mesh of k-points may change the gradient by up to a quarter, or by 0.04 × 10²¹ V/m² where it is small.", "The remaining notes are on the crystal's structure and ground state.", "The magnetic order is undecided, since the lowest states are too close to rank with confidence."]}, "run_times": {"this_property": ["r²SCAN+rVV10 single point with electric field gradients, 2 runs (24 atoms, spin-polarised): 3.3 min (144 k-points) and 3.8 min (288 k-points) on 16 vCPUs (Intel Xeon).", "r²SCAN+rVV10 single point (24 atoms, 144 k-points, spin-polarised): 4.0 min on 16 vCPUs (Intel Xeon).", "Together these used 3.0 vCPU-hours."]}}